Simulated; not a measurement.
{"formula": "CuAlSe2", "space_group": "I-42d", "property": "the gap and the moments in HISS, a hybrid with two range separations", "method": {"name": "a middle-range hybrid, starting from the crystal as relaxed in r²SCAN", "program": "dft", "run_in": "HISS", "in_general": "HISS has exact exchange only at middle range (Lucero et al., 2012). Spin–orbit coupling and zero-point motion are left out. Allowing for those, in our tests it usually beat HSE06 in main-group semiconductors above 1.5 eV (tetrahedral ones mostly within 0.3), copper and silver halides, and wide-gap ionic crystals, though there it stays too narrow. Narrower gaps were too wide, and transition-metal oxides' by up to 3 eV. The DFT code gives the levels and the moments, and our own scripts find the band edges among them.", "caveats": ["The authors of HISS fitted its three parameters partly to the band gaps of a small set of solids, and this crystal may have been among them."]}, "notes": ["The DFT code calculated the crystal as relaxed in r²SCAN, with no atom moved, in HISS, which has exact exchange only at middle range, on PBE: at most 36%, where two electrons are 0.8 Å apart, and none where they meet or are far apart."], "values": {"band_gap_by_HISS_in_eV": 2.83, "excess_of_the_least_direct_gap_over_the_band_gap_by_HISS_in_eV": 0}, "structure": {"cell": {"a": 5.595, "c": 11.049}, "sites": [["Cu", "4a", 0, 0, 0], ["Al", "4b", 0, 0, 0.5], ["Se", "8d", 0.2526, 0.25, 0.125]], "relaxed_in": "r²SCAN", "starting_structure": "a measured one from the Crystallography Open Database"}, "notes_on_the_results": {"notes": ["Band gap (HISS): 2.83 eV, direct, at Γ. r²SCAN's own gap is 1.50 eV, and direct."]}, "run_times": {"this_calculation": ["HISS single point with band energies (8 atoms, 5×5×5 k-mesh, bands at 4 k-points): 64 s on 16 vCPUs (AMD EPYC)."]}}